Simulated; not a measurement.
{"formula": "PdZn11In", "space_group": "C2/m", "property": "relaxed structure and formation energy", "method": {"name": "r²SCAN", "program": "dft", "known_error": "On alloys and other crystals with few anions or none in our tests, it missed measured formation enthalpies by 0.05 eV per atom and volumes by 1.5% on average. Its competing phases and elements may have used any of our builds. Put on one zero, their energies agreed within 0.13 meV per atom in nine of ten, but about one magnetic run in fifty ended in another state."}, "notes": ["A learned potential took the relaxation's first steps, and DFT finished it. No distortion of lower symmetry was looked for, except any that an order of spins or orbitals brings, so the crystal may be unstable against one.", "The hull is built from a list of measured and predicted phases of these elements, in the same method. Most of those were relaxed by a learned potential and then loosely by DFT, which in a few left the potential's cell as it was.", "In our tests the cohesive energies of 22 transition metals missed by 0.4 eV per atom on average, and a compound carries its elements' errors in proportion.", "The states at the Fermi level are averaged over about 0.1 eV.", "A label such as Zn1 counts that element's sites, in the structure's order.", "The formation energy is relative to fcc Pd (ferromagnetic in r²SCAN, unlike the real metal; the moments lower that metal by about 10 meV per Pd atom), hcp Zn and tetragonal In.", "Our list of phases has no other structure of this formula, so none was compared."], "values": {"formation_energy_eV_per_atom": -0.054, "energy_above_hull_meV_per_atom": 78, "cohesive_energy_eV_per_atom": 1.8, "band_gap_eV": 0.0, "states_at_fermi_level_per_eV_per_atom": 0.29, "unenhanced_sommerfeld_coefficient_mJ_per_K2_per_mol_of_atoms": 0.68, "density_g_per_cm3": 7.75, "volume_Å3_per_atom": 15.5, "magnetic_order": "none", "dimensions_of_bonding": 3, "is_polar": false, "nearest_neighbours_Å": {"Zn–Zn": 2.53, "Pd–Zn": 2.6, "Zn–In": 3.1}, "neighbours": {"Pd": "10 Zn (2 at 2.60, 4 at 2.62 and 4 at 2.71 Å) and 2 In at 3.18 Å [icosahedron]", "Zn1": "8 Zn (4 at 2.54 and 4 at 2.81 Å), 2 Pd at 2.60 Å and 2 In at 3.29 Å [distorted icosahedron]", "Zn2": "10 Zn at 2.53 to 2.67 Å and 2 In at 3.52 Å [distorted icosahedron]", "Zn3": "9 Zn at 2.53 to 2.99 Å, 1 Pd at 2.62 Å and 2 In at 3.23 and 3.32 Å [distorted icosahedron]", "Zn4": "9 Zn at 2.63 to 2.92 Å, 1 Pd at 2.71 Å and 1 In at 3.10 Å", "In": "18 Zn at 3.10 to 3.52 Å and 2 Pd at 3.18 Å"}, "lowest_mixture_of_other_formulas": [{"formula": "Pd2Zn11", "space_group": "I-43m", "share_of_atoms": 0.5, "formation_energy_eV_per_atom": -0.261, "structure_is_by_analogy": true}, {"formula": "Zn", "share_of_atoms": 0.385}, {"formula": "ZnIn2", "space_group": "Fm-3m", "share_of_atoms": 0.115, "formation_energy_eV_per_atom": -0.011, "structure_is_from": "Alexandria"}], "energy_above_that_mixture_meV_per_atom": 78}, "structure": {"cell": {"a": 5.203, "b": 13.083, "c": 6.369, "beta": 111.66}, "sites": [["Pd", "2a", 0, 0, 0], ["Zn", "2b", 0, 0.5, 0], ["Zn", "4f", 0.25, 0.25, 0.5], ["Zn", "8j", 0.11, 0.3857, 0.7208], ["Zn", "8j", 0.1626, 0.174, 0.8554], ["In", "2c", 0, 0, 0.5]], "relaxed_in": "r²SCAN", "before_relaxation": {"source": "a calculated one from the Alexandria database", "space_group": "C2/m", "cell": {"a": 5.334, "b": 13.127, "c": 6.498, "beta": 111.49}, "sites": [["Pd", "2a", 0, 0, 0], ["Zn", "2b", 0, 0.5, 0], ["Zn", "4f", 0.25, 0.25, 0.5], ["Zn", "8j", 0.1104, 0.3869, 0.7197], ["Zn", "8j", 0.1598, 0.1744, 0.853], ["In", "2c", 0, 0, 0.5]]}}, "notes_on_the_results": {"notes": ["No lower state came from starting with parallel spins."]}, "run_times": {"relaxation_and_ground_state": ["The learned potential PET-MAD, first guess at the structure, which DFT may not use (13 atoms): 10 s on 4 vCPUs (AMD EPYC).", "r²SCAN single point, 2 runs (13 atoms): 14 s (192 k-points, light settings) and 31 s (48 k-points, spin-polarised) on 4 vCPUs.", "r²SCAN single point, 2 runs (13 atoms, 192 k-points, spin-polarised, light settings): 10 to 11 s each on 16 vCPUs (AMD EPYC).", "r²SCAN relaxation, 2 runs (13 atoms, 10 steps): 25 s (240 k-points) and 75 s (480 k-points) on 16 vCPUs.", "r²SCAN single point with band energies (13 atoms, 240 k-points, bands at 338 k-points): 24 s on 16 vCPUs (Intel Xeon).", "Together these used 42 vCPU-minutes."]}}